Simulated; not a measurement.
{"formula": "Mg2ZnTe3", "space_group": "Cc", "property": "spontaneous polarisation and its reversal", "method": {"name": "r²SCAN+rVV10, by the Berry phase along a path from a relaxed non-polar structure, at 0 K", "program": "The DFT code, with our own scripts for that structure, the path, the branch and the barrier", "known_error": "The error of these figures isn't known, since our tests against measurement counted no such run."}, "notes": ["Of six far references that were found, DFT was given only the one that a learned potential, PET-OMat, chose after relaxing each itself. No value here is the potential's.", "The search can miss a real ferroelectric, as in our tests it did NaNO₂, which reverses by turning its groups.", "The values leave out spin–orbit coupling.", "The remaining notes are on the crystal's structure and ground state.", "The gap in r²SCAN+rVV10 is typically 20 to 30% too narrow, by our tests.", "With spin–orbit coupling a gap in r²SCAN+rVV10 is usually too narrow, so it needn't be nearer the real one than the gap without."], "caution": "Some of these results are doubtful; see the notes after them.", "structure": {"cell": {"a": 7.737, "b": 13.444, "c": 7.714, "beta": 109.17}, "sites": [["Mg", "4a", 0, 0.0841, 0], ["Mg", "4a", 0.0006, 0.253, 0.5006], ["Zn", "4a", 0.0012, 0.4199, 0.0014], ["Te", "4a", 0.3633, 0.4159, 0.1189], ["Te", "4a", 0.3799, 0.2421, 0.6199], ["Te", "4a", 0.3824, 0.077, 0.1364]], "relaxed_in": "r²SCAN+rVV10", "starting_structure": "a calculated one from the Alexandria database"}, "values": {"spontaneous_polarisation_μC_per_cm2": null, "switching_barrier_upper_bound_meV_per_atom": null, "polar_well_depth_upper_bound_meV_per_atom": null, "ideal_switching_field_upper_bound_MV_per_cm": null}, "ground_state": {"method": "r²SCAN+rVV10", "program": "dft", "energy_above_hull_meV_per_atom": 14, "magnetic_order": "none"}, "notes_on_the_results": {"notes": ["This run failed a check, so its figures are only in these notes, as calculated, and aren't given as values. The route that was found is so long and so high that it says little of the crystal's own polarisation.", "The polarisation came out as 46.1 μC/cm², along [−0.33 0 −1]. The polarisation is the change from the reference, a non-polar structure halfway to the reversed crystal, on the one branch that the Berry phase follows over 10 points of a path from there to the crystal, which are interpolated and not relaxed. It is the charge that this route carries, and one that moves other atoms, or turns whole molecules, can give another size or the opposite sign.", "Relaxed with its symmetry held, the reference has space group C2/c, and came out 336 meV per atom above the crystal.", "With its own axes and origin, it has a = 9.107 Å, b = 16.722 Å, c = 7.199 Å and beta = 125.95°, with Mg at 8f (0.2231, 0.2097, 0.2734), Zn at 4e (0, 0.9362, 0.25), Te at 4e (0, 0.0816, 0.25), Te at 4e (0, 0.3305, 0.25) and Te at 4e (0, 0.7881, 0.25).", "From the reference to the crystal, the crystal's sites move along the polarisation by Mg1 +0.75, Mg2 +1.08, Zn +0.89, Te1 +0.05, Te2 +0.04 and Te3 −0.08 Å, measured from the mean of the Te atoms. The largest shift in any direction is 2.06 Å, of Mg.", "Barrier to reversal: at most 429 meV per atom, at 54% of the way from the crystal to the reference. The points between the two are interpolated and not relaxed, so the hump may be far smaller or absent on a better path, and another route could be easier. Without the hump, the barrier would be the reference's own height.", "No switching field is given, since that needs a clear barrier, and a polarisation that is sizeable and grows steadily all along the path.", "The path has a gap at every point that was calculated, and the reference's is 1.34 eV.", "The search found only far references, which take a large shear, or a shift of over 1.2 Å for some atom or 0.56 Å as a root mean square. A real crystal may well not switch by so long a route.", "A path with a barrier of over 300 meV per atom doesn't show that a field could reverse the crystal."]}, "run_times": {"this_property": ["The learned potential PET-OMat, screening of polarisation-switching paths (12 atoms, 6 paths): 35 s on 4 vCPUs (AMD EPYC).", "r²SCAN+rVV10 relaxation, 3 runs (12 atoms): from 12 s (24 k-points, 4 steps) to 19 s (3×3×3 k-mesh, 13 steps) on 16 vCPUs (AMD EPYC), summing to 47 s.", "r²SCAN+rVV10 single point with band energies, 2 runs (12 atoms, 24 k-points): 8 s (bands at 24 k-points) and 11 s (bands at 45 k-points) on 16 vCPUs (AMD EPYC).", "r²SCAN+rVV10 single point with Berry-phase polarisation, 10 runs (12 atoms, 5×5×5 k-mesh): 71 to 88 s each on 16 vCPUs (AMD EPYC), summing to 13 min.", "Together these used 3.8 vCPU-hours."]}}